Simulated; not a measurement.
{"formula": "BaLa2In2S7", "space_group": "Pbam", "property": "large polarons", "method": {"name": "r²SCAN, by Fröhlich's model and Feynman's solution of it, from the band masses, the Born charges and the vibrations at Γ", "program": "dft", "known_error": "In our tests on six simple semiconductors and halides, the electrons' coupling lay within 20% of the value that follows from measurements in five (listed by Devreese, arXiv:cond-mat/0004497) and was half of it in CuCl (whose measured phonon we took from memory), and holes, edges of d or f bands and compounds of Pb, Bi or Po weren't tested."}, "notes": ["Spin–orbit coupling is left out. Where an edge is made of the levels of In, other than s levels, it can change that carrier's mass severalfold, and the other values change with the mass.", "Masses are in electron masses, at the polar phonons' energy from each band edge, and α is the Fröhlich coupling. The model leaves out short-range forces, which can trap a carrier whatever its α.", "The remaining notes are on the crystal's structure and ground state.", "The gap in r²SCAN is typically 20 to 30% too narrow, by our tests."], "structure": {"cell": {"a": 11.678, "b": 12.505, "c": 4.09}, "sites": [["Ba", "2a", 0, 0, 0], ["La", "4g", 0.1195, 0.3551, 0], ["In", "4h", 0.2087, 0.6212, 0.5], ["S", "2d", 0, 0.5, 0.5], ["S", "4g", 0.1402, 0.7141, 0], ["S", "4h", 0.0861, 0.1944, 0.5], ["S", "4h", 0.2136, 0.9373, 0.5]], "relaxed_in": "r²SCAN", "starting_structure": "a calculated one from the Open Quantum Materials Database"}, "values": {"electron_frohlich_coupling": 1.36, "electron_polaron_binding_meV": 38, "electron_polaron_mass_m_e": 0.34, "hole_frohlich_coupling": 2.23, "hole_polaron_binding_meV": 64, "hole_polaron_mass_m_e": 1.1, "mean_longitudinal_polar_phonon_meV": 27}, "ground_state": {"method": "r²SCAN", "program": "dft", "energy_above_hull_meV_per_atom": 0, "magnetic_order": "none"}, "notes_on_the_results": {"notes": ["ε∞ is 6.36 and ε₀ is 23.9, and 1/ε∞ − 1/ε₀, as a mean over directions, is 0.114. The longitudinal polar modes that screen most lie between 12 and 42 meV. One mean stands for them only roughly.", "Electrons, at Γ: the conductivity mass is 0.26, and α uses ⟨√m⟩² = 0.27. Summed over the polar modes, α is 1.36, and with a mean phonon of 27 meV the length √(ħ/2mω) is 22.9 Å. The polaron is bound by 37.9 meV, and its mass is 0.34.", "Holes, at Γ: the conductivity mass is 0.60, and α uses ⟨√m⟩² = 0.74. Summed over the polar modes, α is 2.23, and with a mean phonon of 28 meV the length √(ħ/2mω) is 13.6 Å. The polaron is bound by 63.6 meV, and its mass is 1.1. With the band's anisotropy, the coupling is taken to add to the polaron's mass as α = 2.99 would in a round band. By direction and band, the masses run from about 0.26 to 1.7 or more, so one mass stands for them only roughly."]}, "run_times": {"this_property": ["r²SCAN DFPT Γ-point phonons, permittivity and Born charges with their ground state (24 atoms, 32 k-points, further k-points of its own for the field's response): 2.8 min on 16 vCPUs (AMD EPYC).", "r²SCAN single point with band energies (24 atoms, 20 k-points, bands at 56 k-points): 16 s on 16 vCPUs (AMD EPYC).", "r²SCAN single point with band energies (24 atoms, 20 k-points, bands at 5 k-points): 25 s on 4 vCPUs (Intel Xeon).", "Together these used 50 vCPU-minutes."]}}